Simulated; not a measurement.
{"formula": "Ba6Mg7H26", "space_group": "Immm", "property": "infrared spectrum", "method": {"name": "r²SCAN, from the harmonic vibrations at Γ and the Born charges", "program": "dft", "known_error": "In our tests of r²SCAN on 200 measured infrared and Raman lines of 41 crystals, half of the frequencies were within 1.6% and nine in ten within 7%, soft ones worst, but no intensity was compared with a measurement."}, "notes": ["By symmetry, the optical modes are 18Ag + 11B1g + 13B2g + 15B3g, seen in Raman spectra alone; 16B1u + 18B2u + 16B3u, seen in infrared spectra alone; and 7Au, seen in neither.", "Only a few kinds of bond are examined in naming a mode's motion, so it may also stretch others.", "The lines are at their harmonic, transverse frequencies. Stability away from Γ wasn't calculated. Intensities are areas, averaged over directions and for a mole of the formula as it's written. A relative one has the largest as 100, and is null where symmetry forbids the line. Brackets give the direction of the field that is absorbed. Only the main shares of the kinetic energy are given.", "The remaining notes are on the crystal's structure and ground state.", "The gap in r²SCAN is typically 20 to 30% too narrow, by our tests."], "caution": "Some of these results are doubtful; see the notes after them.", "structure": {"cell": {"a": 5.779, "b": 11.901, "c": 14.907}, "sites": [["Ba", "4i", 0, 0, 0.144], ["Ba", "8l", 0, 0.2407, 0.3525], ["Mg", "2b", 0, 0.5, 0.5], ["Mg", "4f", 0.2546, 0.5, 0], ["Mg", "4g", 0, 0.2415, 0], ["Mg", "4j", 0.5, 0, 0.2813], ["H", "4i", 0, 0, 0.4108], ["H", "4j", 0.5, 0, 0.129], ["H", "4j", 0.5, 0, 0.4132], ["H", "8l", 0, 0.2244, 0.127], ["H", "8n", 0.2497, 0.1147, 0], ["H", "8n", 0.2645, 0.3378, 0], ["H", "16o", 0.2311, 0.3878, 0.2455]], "relaxed_in": "r²SCAN", "starting_structure": "a calculated one from the Materials Project"}, "values": {"infrared_active_lines": 50, "strongest_line_cm-1": 690, "its_intensity_km_per_mol": 13041, "total_intensity_km_per_mol": 83853, "highest_polar_longitudinal_frequency_cm-1": 1380, "lines": [{"frequency_cm-1": 37, "symmetry": "B3g", "relative_intensity": null, "raman_active": true, "kinetic_energy": "Ba 84%"}, {"frequency_cm-1": 68, "symmetry": "Ag", "relative_intensity": null, "raman_active": true, "kinetic_energy": "Ba 96%"}, {"frequency_cm-1": 70, "symmetry": "B3g", "relative_intensity": null, "raman_active": true, "kinetic_energy": "Ba 99%"}, {"frequency_cm-1": 70, "symmetry": "Au", "relative_intensity": null, "raman_active": false, "kinetic_energy": "Ba 100%"}, {"frequency_cm-1": 73, "symmetry": "B1u (∥ c)", "relative_intensity": 0, "raman_active": false, "kinetic_energy": "Ba 93%"}, {"frequency_cm-1": 76, "symmetry": "B2u (∥ b)", "relative_intensity": 0, "raman_active": false, "kinetic_energy": "Ba 96%"}, {"frequency_cm-1": 80, "symmetry": "B2g", "relative_intensity": null, "raman_active": true, "kinetic_energy": "Ba 97%"}, {"frequency_cm-1": 84, "symmetry": "B3u (∥ a)", "relative_intensity": 0, "raman_active": false, "kinetic_energy": "Ba 95%"}, {"frequency_cm-1": 85, "symmetry": "B1g", "relative_intensity": null, "raman_active": true, "kinetic_energy": "Ba 98%"}, {"frequency_cm-1": 88, "symmetry": "B2g", "relative_intensity": null, "raman_active": true, "kinetic_energy": "Ba 95%"}, {"frequency_cm-1": 90, "symmetry": "B1u (∥ c)", "relative_intensity": 0, "raman_active": false, "kinetic_energy": "Ba 95%"}, {"frequency_cm-1": 96, "symmetry": "Ag", "relative_intensity": null, "raman_active": true, "kinetic_energy": "Ba 98%"}, {"frequency_cm-1": 97, "symmetry": "B2u (∥ b)", "relative_intensity": 1, "raman_active": false, "kinetic_energy": "Ba 81%, Mg 17%"}, {"frequency_cm-1": 107, "symmetry": "B3g", "relative_intensity": null, "raman_active": true, "kinetic_energy": "Ba 99%"}, {"frequency_cm-1": 109, "symmetry": "Ag", "relative_intensity": null, "raman_active": true, "kinetic_energy": "Ba 96%"}, {"frequency_cm-1": 127, "symmetry": "B3u (∥ a)", "relative_intensity": 0, "raman_active": false, "kinetic_energy": "Mg 85%"}, {"frequency_cm-1": 145, "symmetry": "B2u (∥ b)", "relative_intensity": 1, "raman_active": false, "kinetic_energy": "Mg 63%, Ba 32%"}, {"frequency_cm-1": 157, "symmetry": "B1u (∥ c)", "relative_intensity": 0, "raman_active": false, "kinetic_energy": "Mg 75%, Ba 22%"}, {"frequency_cm-1": 182, "symmetry": "B2g", "relative_intensity": null, "raman_active": true, "kinetic_energy": "Mg 96%"}, {"frequency_cm-1": 188, "symmetry": "B1u (∥ c)", "relative_intensity": 6, "raman_active": false, "kinetic_energy": "Mg 82%"}, {"frequency_cm-1": 189, "symmetry": "B3g", "relative_intensity": null, "raman_active": true, "kinetic_energy": "Mg 71%, Ba 15%"}, {"frequency_cm-1": 189, "symmetry": "B3u (∥ a)", "relative_intensity": 5, "raman_active": false, "kinetic_energy": "Mg 83%"}, {"frequency_cm-1": 189, "symmetry": "B1g", "relative_intensity": null, "raman_active": true, "kinetic_energy": "Mg 94%"}, {"frequency_cm-1": 206, "symmetry": "Ag", "relative_intensity": null, "raman_active": true, "kinetic_energy": "Mg 92%"}, {"frequency_cm-1": 207, "symmetry": "B2u (∥ b)", "relative_intensity": 0, "raman_active": false, "kinetic_energy": "Mg 91%"}, {"frequency_cm-1": 214, "symmetry": "B2u (∥ b)", "relative_intensity": 1, "raman_active": false, "kinetic_energy": "Mg 88%"}, {"frequency_cm-1": 224, "symmetry": "Ag", "relative_intensity": null, "raman_active": true, "kinetic_energy": "Mg 95%"}, {"frequency_cm-1": 224, "symmetry": "B3g", "relative_intensity": null, "raman_active": true, "kinetic_energy": "Mg 94%"}, {"frequency_cm-1": 237, "symmetry": "B3u (∥ a)", "relative_intensity": 0, "raman_active": false, "kinetic_energy": "Mg 91%"}, {"frequency_cm-1": 238, "symmetry": "B1u (∥ c)", "relative_intensity": 0, "raman_active": false, "kinetic_energy": "Mg 95%"}, {"frequency_cm-1": 239, "symmetry": "B2g", "relative_intensity": null, "raman_active": true, "kinetic_energy": "Mg 90%"}, {"frequency_cm-1": 251, "symmetry": "B1g", "relative_intensity": null, "raman_active": true, "kinetic_energy": "Mg 93%"}, {"frequency_cm-1": 252, "symmetry": "B3u (∥ a)", "relative_intensity": 0, "raman_active": false, "kinetic_energy": "Mg 92%"}, {"frequency_cm-1": 260, "symmetry": "B1u (∥ c)", "relative_intensity": 0, "raman_active": false, "kinetic_energy": "Mg 97%"}, {"frequency_cm-1": 264, "symmetry": "B2u (∥ b)", "relative_intensity": 1, "raman_active": false, "kinetic_energy": "Mg 95%"}, {"frequency_cm-1": 388, "symmetry": "B3g", "relative_intensity": null, "raman_active": true, "kinetic_energy": "H 94%"}, {"frequency_cm-1": 394, "symmetry": "Ag", "relative_intensity": null, "raman_active": true, "kinetic_energy": "Mg 99%"}, {"frequency_cm-1": 414, "symmetry": "B1g", "relative_intensity": null, "raman_active": true, "kinetic_energy": "H 97%"}, {"frequency_cm-1": 437, "symmetry": "B2g", "relative_intensity": null, "raman_active": true, "kinetic_energy": "H 98%"}, {"frequency_cm-1": 464, "symmetry": "Au", "relative_intensity": null, "raman_active": false, "kinetic_energy": "H 100%"}, {"frequency_cm-1": 505, "symmetry": "B3g", "relative_intensity": null, "raman_active": true, "kinetic_energy": "H 92%"}, {"frequency_cm-1": 519, "symmetry": "B3u (∥ a)", "relative_intensity": 96, "raman_active": false, "kinetic_energy": "H 90%"}, {"frequency_cm-1": 522, "symmetry": "B2u (∥ b)", "relative_intensity": 4, "raman_active": false, "kinetic_energy": "H 95%"}, {"frequency_cm-1": 566, "symmetry": "B2u (∥ b)", "relative_intensity": 86, "raman_active": false, "kinetic_energy": "H 92%"}, {"frequency_cm-1": 577, "symmetry": "B1g", "relative_intensity": null, "raman_active": true, "kinetic_energy": "H 95%"}, {"frequency_cm-1": 587, "symmetry": "B1u (∥ c)", "relative_intensity": 66, "raman_active": false, "kinetic_energy": "H 91%"}, {"frequency_cm-1": 596, "symmetry": "B2g", "relative_intensity": null, "raman_active": true, "kinetic_energy": "H 99%"}, {"frequency_cm-1": 600, "symmetry": "B3u (∥ a)", "relative_intensity": 22, "raman_active": false, "kinetic_energy": "H 96%"}, {"frequency_cm-1": 615, "symmetry": "B2u (∥ b)", "relative_intensity": 48, "raman_active": false, "kinetic_energy": "H 97%"}, {"frequency_cm-1": 626, "symmetry": "B3g", "relative_intensity": null, "raman_active": true, "kinetic_energy": "H 100%"}, {"frequency_cm-1": 642, "symmetry": "Au", "relative_intensity": null, "raman_active": false, "kinetic_energy": "H 100%"}, {"frequency_cm-1": 650, "symmetry": "B3u (∥ a)", "relative_intensity": 5, "raman_active": false, "kinetic_energy": "H 97%"}, {"frequency_cm-1": 659, "symmetry": "B1g", "relative_intensity": null, "raman_active": true, "kinetic_energy": "H 99%"}, {"frequency_cm-1": 663, "symmetry": "B3g", "relative_intensity": null, "raman_active": true, "kinetic_energy": "H 99%"}, {"frequency_cm-1": 666, "symmetry": "B2u (∥ b)", "relative_intensity": 14, "raman_active": false, "kinetic_energy": "H 97%"}, {"frequency_cm-1": 690, "symmetry": "B1u (∥ c)", "relative_intensity": 100, "raman_active": false, "kinetic_energy": "H 96%"}, {"frequency_cm-1": 698, "symmetry": "Au", "relative_intensity": null, "raman_active": false, "kinetic_energy": "H 100%"}, {"frequency_cm-1": 713, "symmetry": "B2g", "relative_intensity": null, "raman_active": true, "kinetic_energy": "H 99%"}, {"frequency_cm-1": 714, "symmetry": "Ag", "relative_intensity": null, "raman_active": true, "kinetic_energy": "H 99%"}, {"frequency_cm-1": 721, "symmetry": "B3g", "relative_intensity": null, "raman_active": true, "kinetic_energy": "H 99%"}, {"frequency_cm-1": 737, "symmetry": "B2u (∥ b)", "relative_intensity": 2, "raman_active": false, "kinetic_energy": "H 97%"}, {"frequency_cm-1": 748, "symmetry": "Ag", "relative_intensity": null, "raman_active": true, "kinetic_energy": "H 100%"}, {"frequency_cm-1": 762, "symmetry": "B3u (∥ a)", "relative_intensity": 33, "raman_active": false, "kinetic_energy": "H 98%"}, {"frequency_cm-1": 762, "symmetry": "Au", "relative_intensity": null, "raman_active": false, "kinetic_energy": "H 100%"}, {"frequency_cm-1": 764, "symmetry": "B2g", "relative_intensity": null, "raman_active": true, "kinetic_energy": "H 99%"}, {"frequency_cm-1": 773, "symmetry": "B1g", "relative_intensity": null, "raman_active": true, "kinetic_energy": "H 100%"}, {"frequency_cm-1": 773, "symmetry": "B2g", "relative_intensity": null, "raman_active": true, "kinetic_energy": "H 98%"}, {"frequency_cm-1": 784, "symmetry": "B2u (∥ b)", "relative_intensity": 13, "raman_active": false, "kinetic_energy": "H 98%"}, {"frequency_cm-1": 787, "symmetry": "B3u (∥ a)", "relative_intensity": 16, "raman_active": false, "kinetic_energy": "H 99%"}, {"frequency_cm-1": 808, "symmetry": "Au", "relative_intensity": null, "raman_active": false, "kinetic_energy": "H 100%"}, {"frequency_cm-1": 811, "symmetry": "B3u (∥ a)", "relative_intensity": 12, "raman_active": false, "kinetic_energy": "H 97%"}, {"frequency_cm-1": 813, "symmetry": "B3g", "relative_intensity": null, "raman_active": true, "kinetic_energy": "H 100%"}, {"frequency_cm-1": 824, "symmetry": "Ag", "relative_intensity": null, "raman_active": true, "kinetic_energy": "H 99%"}, {"frequency_cm-1": 826, "symmetry": "B3g", "relative_intensity": null, "raman_active": true, "kinetic_energy": "H 99%"}, {"frequency_cm-1": 827, "symmetry": "B2g", "relative_intensity": null, "raman_active": true, "kinetic_energy": "H 100%"}, {"frequency_cm-1": 852, "symmetry": "B1g", "relative_intensity": null, "raman_active": true, "kinetic_energy": "H 98%"}, {"frequency_cm-1": 854, "symmetry": "B1u (∥ c)", "relative_intensity": 0, "raman_active": false, "kinetic_energy": "H 99%"}, {"frequency_cm-1": 876, "symmetry": "B1u (∥ c)", "relative_intensity": 0, "raman_active": false, "kinetic_energy": "H 99%"}, {"frequency_cm-1": 912, "symmetry": "B2u (∥ b)", "relative_intensity": 1, "raman_active": false, "kinetic_energy": "H 99%"}, {"frequency_cm-1": 932, "symmetry": "B2g", "relative_intensity": null, "raman_active": true, "kinetic_energy": "H 100%", "motion": "stretches Mg–H"}, {"frequency_cm-1": 948, "symmetry": "Ag", "relative_intensity": null, "raman_active": true, "kinetic_energy": "H 99%"}, {"frequency_cm-1": 953, "symmetry": "B1u (∥ c)", "relative_intensity": 5, "raman_active": false, "kinetic_energy": "H 99%"}, {"frequency_cm-1": 954, "symmetry": "B3g", "relative_intensity": null, "raman_active": true, "kinetic_energy": "H 99%"}, {"frequency_cm-1": 966, "symmetry": "B2u (∥ b)", "relative_intensity": 0, "raman_active": false, "kinetic_energy": "H 99%", "motion": "stretches Mg–H"}, {"frequency_cm-1": 972, "symmetry": "B1u (∥ c)", "relative_intensity": 2, "raman_active": false, "kinetic_energy": "H 98%", "motion": "stretches Mg–H"}, {"frequency_cm-1": 974, "symmetry": "B3u (∥ a)", "relative_intensity": 11, "raman_active": false, "kinetic_energy": "H 97%", "motion": "stretches Mg–H"}, {"frequency_cm-1": 985, "symmetry": "Ag", "relative_intensity": null, "raman_active": true, "kinetic_energy": "H 99%"}, {"frequency_cm-1": 995, "symmetry": "Au", "relative_intensity": null, "raman_active": false, "kinetic_energy": "H 100%", "motion": "stretches Mg–H"}, {"frequency_cm-1": 1005, "symmetry": "B1g", "relative_intensity": null, "raman_active": true, "kinetic_energy": "H 100%", "motion": "stretches Mg–H"}, {"frequency_cm-1": 1024, "symmetry": "Ag", "relative_intensity": null, "raman_active": true, "kinetic_energy": "H 100%", "motion": "stretches Mg–H"}, {"frequency_cm-1": 1050, "symmetry": "B2u (∥ b)", "relative_intensity": 4, "raman_active": false, "kinetic_energy": "H 100%", "motion": "stretches Mg–H"}, {"frequency_cm-1": 1053, "symmetry": "B1g", "relative_intensity": null, "raman_active": true, "kinetic_energy": "H 100%", "motion": "stretches Mg–H"}, {"frequency_cm-1": 1087, "symmetry": "B1u (∥ c)", "relative_intensity": 4, "raman_active": false, "kinetic_energy": "H 98%", "motion": "stretches Mg–H"}, {"frequency_cm-1": 1094, "symmetry": "B3g", "relative_intensity": null, "raman_active": true, "kinetic_energy": "H 98%", "motion": "stretches Mg–H"}, {"frequency_cm-1": 1100, "symmetry": "Ag", "relative_intensity": null, "raman_active": true, "kinetic_energy": "H 100%", "motion": "stretches Mg–H"}, {"frequency_cm-1": 1108, "symmetry": "B3u (∥ a)", "relative_intensity": 9, "raman_active": false, "kinetic_energy": "H 99%", "motion": "stretches Mg–H"}, {"frequency_cm-1": 1120, "symmetry": "B3u (∥ a)", "relative_intensity": 2, "raman_active": false, "kinetic_energy": "H 99%", "motion": "stretches Mg–H"}, {"frequency_cm-1": 1120, "symmetry": "B2g", "relative_intensity": null, "raman_active": true, "kinetic_energy": "H 98%", "motion": "stretches Mg–H"}, {"frequency_cm-1": 1143, "symmetry": "B1u (∥ c)", "relative_intensity": 3, "raman_active": false, "kinetic_energy": "H 98%", "motion": "stretches Mg–H"}, {"frequency_cm-1": 1152, "symmetry": "B2u (∥ b)", "relative_intensity": 19, "raman_active": false, "kinetic_energy": "H 99%", "motion": "stretches Mg–H"}, {"frequency_cm-1": 1160, "symmetry": "B2g", "relative_intensity": null, "raman_active": true, "kinetic_energy": "H 99%", "motion": "stretches Mg–H"}, {"frequency_cm-1": 1169, "symmetry": "Ag", "relative_intensity": null, "raman_active": true, "kinetic_energy": "H 100%", "motion": "stretches Mg–H"}, {"frequency_cm-1": 1171, "symmetry": "B3u (∥ a)", "relative_intensity": 8, "raman_active": false, "kinetic_energy": "H 100%", "motion": "stretches Mg–H"}, {"frequency_cm-1": 1172, "symmetry": "B1u (∥ c)", "relative_intensity": 17, "raman_active": false, "kinetic_energy": "H 98%", "motion": "stretches Mg–H"}, {"frequency_cm-1": 1192, "symmetry": "B3g", "relative_intensity": null, "raman_active": true, "kinetic_energy": "H 97%", "motion": "stretches Mg–H"}, {"frequency_cm-1": 1195, "symmetry": "B2u (∥ b)", "relative_intensity": 11, "raman_active": false, "kinetic_energy": "H 99%", "motion": "stretches Mg–H"}, {"frequency_cm-1": 1244, "symmetry": "Ag", "relative_intensity": null, "raman_active": true, "kinetic_energy": "H 100%", "motion": "stretches Mg–H"}, {"frequency_cm-1": 1296, "symmetry": "B1g", "relative_intensity": null, "raman_active": true, "kinetic_energy": "H 99%", "motion": "stretches Mg–H"}, {"frequency_cm-1": 1308, "symmetry": "B1u (∥ c)", "relative_intensity": 0, "raman_active": false, "kinetic_energy": "H 99%", "motion": "stretches Mg–H"}, {"frequency_cm-1": 1325, "symmetry": "Ag", "relative_intensity": null, "raman_active": true, "kinetic_energy": "H 100%", "motion": "stretches Mg–H"}, {"frequency_cm-1": 1335, "symmetry": "B3u (∥ a)", "relative_intensity": 3, "raman_active": false, "kinetic_energy": "H 100%", "motion": "stretches Mg–H"}, {"frequency_cm-1": 1355, "symmetry": "Ag", "relative_intensity": null, "raman_active": true, "kinetic_energy": "H 100%", "motion": "stretches Mg–H"}, {"frequency_cm-1": 1366, "symmetry": "B2u (∥ b)", "relative_intensity": 5, "raman_active": false, "kinetic_energy": "H 99%", "motion": "stretches Mg–H"}, {"frequency_cm-1": 1406, "symmetry": "Ag", "relative_intensity": null, "raman_active": true, "kinetic_energy": "H 100%", "motion": "stretches Mg–H"}]}, "ground_state": {"method": "r²SCAN", "program": "dft", "energy_above_hull_meV_per_atom": 0, "magnetic_order": "none"}, "notes_on_the_results": {"notes": ["The second strongest line, at 519 cm⁻¹, is 96% as strong as the strongest, so a small error could make them change places.", "The Born charges, as means over directions and each element's atoms, are 2.35 for Ba, 1.80 for Mg and −1.03 for H."]}, "run_times": {"this_property": ["r²SCAN DFPT Γ-point phonons, permittivity and Born charges with their ground state (39 atoms, 24 k-points, further k-points of its own for the field's response): 98 s on 16 vCPUs (Intel Xeon)."]}}